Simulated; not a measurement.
{"formula": "Ca2Ag4ZnGa3", "space_group": "P-4m2", "property": "relaxed structure and formation energy", "method": {"name": "r²SCAN", "program": "dft", "known_error": "On alloys and other crystals with few anions or none in our tests, it missed measured formation enthalpies by 0.05 eV per atom and volumes by 1.5% on average. Its competing phases and elements may have used any of our builds. Put on one zero, their energies agreed within 0.13 meV per atom in nine of ten, but about one magnetic run in fifty ended in another state."}, "notes": ["A learned potential took the relaxation's first steps, and DFT finished it. No distortion of lower symmetry was looked for, except any that an order of spins or orbitals brings, so the crystal may be unstable against one.", "The hull is built from a list of measured and predicted phases of these elements, in the same method. Most of those were relaxed by a learned potential and then loosely by DFT, which in a few left the potential's cell as it was.", "In our tests the cohesive energies of 22 transition metals missed by 0.4 eV per atom on average, and a compound carries its elements' errors in proportion.", "The states at the Fermi level are averaged over about 0.1 eV.", "A label such as Ag1 counts that element's sites, in the structure's order.", "The formation energy is relative to fcc Ca, fcc Ag, hcp Zn and α-Ga.", "Our list of phases has no other structure of this formula, so none was compared."], "caution": "Some of these results are doubtful; see the notes after them.", "values": {"formation_energy_eV_per_atom": -0.263, "energy_above_hull_meV_per_atom": 77, "cohesive_energy_eV_per_atom": 2.83, "band_gap_eV": 0.0, "states_at_fermi_level_per_eV_per_atom": 0.49, "unenhanced_sommerfeld_coefficient_mJ_per_K2_per_mol_of_atoms": 1.15, "density_g_per_cm3": 6.39, "volume_Å3_per_atom": 20.42, "magnetic_order": "none", "dimensions_of_bonding": 3, "is_polar": false, "nearest_neighbours_Å": {"Ag–Ga": 2.54, "Ag–Zn": 2.63, "Ca–Ga": 3.26}, "neighbours": {"Ca": "6 Ga (4 at 3.26 and 2 at 3.54 Å), 8 Ag (4 at 3.27 and 4 at 3.52 Å) and 2 Zn at 3.54 Å", "Ag1 and Ag2": "4 Ga at 2.63 Å, 4 Ag at 3.01 Å and 4 Ca at 3.52 Å [distorted cuboctahedron]", "Ag3": "3 Ga (1 at 2.54 and 2 at 2.63 Å), 2 Zn at 2.63 Å and 4 Ca at 3.27 Å", "Zn": "4 Ag at 2.63 Å, 4 Ga at 3.01 Å and 4 Ca at 3.54 Å [distorted cuboctahedron]", "Ga1": "4 Ag at 2.63 Å, 4 Zn at 3.01 Å and 4 Ca at 3.54 Å [distorted cuboctahedron]", "Ga2": "5 Ag (1 at 2.54 and 4 at 2.63 Å) and 4 Ca at 3.26 Å"}, "lowest_mixture_of_other_formulas": [{"formula": "CaGa2", "space_group": "P6_3/mmc", "share_of_atoms": 0.45, "formation_energy_eV_per_atom": -0.601, "structure_is_from": "the Materials Project"}, {"formula": "CaAg8Zn4", "space_group": "I4/mmm", "share_of_atoms": 0.325, "formation_energy_eV_per_atom": -0.14, "structure_is_from": "OQMD"}, {"formula": "Ca2Ag7", "space_group": "Cmcm", "share_of_atoms": 0.113, "formation_energy_eV_per_atom": -0.218, "structure_is_from": "the Materials Project"}, {"formula": "Ag", "share_of_atoms": 0.113}], "energy_above_that_mixture_meV_per_atom": 77}, "structure": {"cell": {"a": 4.257, "c": 11.266}, "sites": [["Ca", "2g", 0, 0.5, 0.2492], ["Ag", "1a", 0, 0, 0], ["Ag", "1b", 0.5, 0.5, 0], ["Ag", "2g", 0, 0.5, 0.6372], ["Zn", "1c", 0.5, 0.5, 0.5], ["Ga", "1d", 0, 0, 0.5], ["Ga", "2g", 0, 0.5, 0.8627]], "relaxed_in": "r²SCAN", "before_relaxation": {"source": "a calculated one from the Alexandria database", "space_group": "P-4m2", "cell": {"a": 4.194, "c": 11.907}, "sites": [["Ca", "2g", 0, 0.5, 0.2468], ["Ag", "1a", 0, 0, 0], ["Ag", "1b", 0.5, 0.5, 0], ["Ag", "2g", 0, 0.5, 0.6419], ["Zn", "1c", 0.5, 0.5, 0.5], ["Ga", "1d", 0, 0, 0.5], ["Ga", "2g", 0, 0.5, 0.8592]]}}, "notes_on_the_results": {"notes": ["In a separate calculation of its elastic constants at 0 K, a strain lowered the structure's energy, so it came out mechanically unstable. These values are for it undistorted.", "No lower state came from starting with parallel spins."]}, "run_times": {"relaxation_and_ground_state": ["The learned potential PET-MAD, first guess at the structure, which DFT may not use (10 atoms): 12 s on 4 vCPUs (AMD EPYC).", "r²SCAN single point, 5 runs (10 atoms): from 10 s (144 k-points, light settings) to 25 s (144 k-points, spin-polarised, light settings) on 4 vCPUs (AMD EPYC), summing to 91 s.", "r²SCAN relaxation, 2 runs (10 atoms, 5 steps): 11 s (196 k-points) and 17 s (432 k-points) on 16 vCPUs (AMD EPYC).", "r²SCAN single point with band energies (10 atoms, 256 k-points, bands at 121 k-points): 15 s on 16 vCPUs (AMD EPYC).", "Together these used 18 vCPU-minutes."]}}